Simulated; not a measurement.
{"formula": "Ba2Bi2O5", "space_group": "P2_1/c", "property": "spin–orbit splittings at the band edges", "method": {"name": "r²SCAN with spin–orbit coupling", "program": "dft", "known_error": "In our tests on 11 semiconductors with no atom heavier than tellurium, r²SCAN's split-off energies were typically 5% under the measured ones (in Carrier and Wei, arXiv:cond-mat/0403409), while its gaps are usually too narrow, and its spin splittings have had only one test against measurement (Sakano et al., arXiv:1205.3005)."}, "notes": ["The bands, and so the gap, were made self-consistent with spin–orbit coupling, with no atom moved.", "The crystal has an inversion, which with time reversal keeps every level twofold, so no band's spins are split.", "Coordinates of k are in the reciprocal axes of the conventional cell.", "The remaining notes are on the crystal's structure and ground state.", "With spin–orbit coupling a gap in r²SCAN is usually too narrow, so it needn't be nearer the real one than the gap without."], "structure": {"cell": {"a": 7.415, "b": 7.545, "c": 6.166, "beta": 100.36}, "sites": [["Ba", "4e", 0.3662, 0.0758, 0.2245], ["Bi", "4e", 0.1295, 0.6199, 0.2298], ["O", "2a", 0, 0, 0], ["O", "4e", 0.3091, 0.7316, 0.961], ["O", "4e", 0.3139, 0.0875, 0.7569]], "relaxed_in": "r²SCAN", "starting_structure": "a calculated one from the Materials Project"}, "values": {"r²SCAN_gap_without_the_coupling_eV": 2.33, "r²SCAN_gap_with_the_coupling_eV": 2.21, "valence_top_at": "Γ", "conduction_bottom_at": "zone-boundary point k = (0.5, 0, 0)", "valence_spin_splitting_meV": 0, "valence_spin_splitting_coefficient_α_eV_Å": 0, "conduction_spin_splitting_meV": 0, "conduction_spin_splitting_coefficient_α_eV_Å": 0}, "ground_state": {"method": "r²SCAN", "program": "dft", "energy_above_hull_meV_per_atom": 0, "magnetic_order": "none"}, "notes_on_the_results": {"notes": ["Without the coupling, neither edge is a threefold level that lies clear of the other bands, so no split-off energy is given.", "The remaining notes are on the crystal's structure and ground state.", "Without spin–orbit coupling, a wide gap in r²SCAN of an oxide of Bi is typically within about 10% of the measured edge of absorption."]}, "run_times": {"this_property": ["r²SCAN+SOC single point with band energies (18 atoms, 36 k-points, with a search for the band edges): 5.6 min on 16 vCPUs (AMD EPYC)."]}}